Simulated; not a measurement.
{"step": "SiI3OC(CH3)(CHC(CH3)(O))* → SiI2OC(CH3)(CHC(CH3)(O))* + I*", "face": "NiSi₂(111)", "about": "Part of a network of reactions for the thermal atomic layer deposition of NiSi2 on itself. The slab was cut from the crystal at rev-vdW-DF2's lattice (a = 5.437 Å), and is 10.9 Å thick, with its lowest 50% of atoms held and Si outermost. In rev-vdW-DF2 it had the lowest surface energy of 18 endings of 9 low-index faces that aren't polar, each in its smallest cell, at chemical potentials midway between those of the film's equilibria with its two neighbouring solids. In rev-vdW-DF2's tests of this slab with Cl, CO and an adatom, a finer k-mesh than the energies' moved an energy of adsorption by up to 0.02 eV (2.5%), a wider cell (where the site was the same) by 0.009 eV (1.1%), and more held layers by 0.01 eV (1.2%), where the percentages are of those energies' mean size.", "method": "Plane-wave PAW DFT in our DFT code. rev-vdW-DF2 made the structures and vibrations, from starts that learned potentials proposed, and r²SCAN+rVV10, optB88-vdW and RPBE are single points on those structures. optB88-vdW is close kin to rev-vdW-DF2, so their agreement shows little, and RPBE has no dispersion, so it binds large fragments too weakly. A star marks what is adsorbed. Each fragment is alone in its cell on a clean face, where a film that grows is crowded and rough. Energies are electronic, with no zero-point energy unless they say so. The slab is Ni48Si96, with its lowest 72 atoms held, in a cell of 1.54 nm² by 30 Å, with a dipole correction. Its k-mesh is 2×2 shifted for structures and 2×2 shifted for energies, which are extrapolated from a Gaussian smearing of 0.2 eV. Each energy had a search for lower electronic states. rev-vdW-DF2's also tested for a magnet, and the other methods have spin only where it found one. Wavenumbers are with the slab held still, so by the reduced mass the stretch of a bond to one of its atoms is too low, by up to about half where that atom is much the lighter. Reactants and products are each at their lowest found, and apart, from runs that aren't among those timed here. For a metal complex that any cycle doses, a whole silane, H2, O2, O3 and N2O, that is only among the forms in which it lands from the gas. Free molecules and solids were relaxed in rev-vdW-DF2 too, in cells and meshes of their own, and each method has one cutoff for them and the slab. Atoms count as bonded within 1.22 times the sum of their covalent radii plus 0.1 Å, and hollows of different stacking aren't told apart.", "search": "The learned potential PET-MAD began 18 scans and 40 guesses with the bonds half made, and refined the lowest, which it also tried at 24 other places. Another learned potential climbed from 32 copies of the lowest tops. DFT tried 2 of the lowest paths, and a lower one may exist. Moves between sites and conformers are taken to be faster than the step. One calculator jumped between all these structures, which is the likely cause of any warning on its trajectory's energy.", "known_errors": ["Against 15 barriers of small molecules on Ru, Rh, Ir and NiAl, derived from measurements (three are those of functionals that match molecular beams, one of them RPBE), the mean absolute error was 0.41 eV (46% of the mean size) in rev-vdW-DF2, 0.50 (55%) in r²SCAN+rVV10, 0.35 (39%) in optB88-vdW and 0.16 (18%) in RPBE. On average rev-vdW-DF2 put the 7 from the gas 0.56 eV (77%) too low, the 5 splittings on the surface 0.29 eV (31%) too low and the 3 recombinations 0.28 eV (22%) too high. In rev-vdW-DF2, 29 differences between them of over 0.2 eV (0.87 on average) were 58% off, and 86% had the right sign. So rev-vdW-DF2 missed our pass mark (0.2 eV and 25%, with differences under 50% off and 85% right in sign). RPBE met it. Trends between faces are barely tested. No measured case had a halogen, a precursor or a large ligand, or was on Mo or a silicide.", "A random 162 steps were searched again on PET-MAD alone, about three times as hard and from another seed. In rev-vdW-DF2 its top was over 0.1 eV lower (about 14% of a typical barrier) in 24, and that much higher in 11. Only 10 of the lower ones were converged saddles that lead to the products, and those were at most 0.5 eV lower.", "As a test of the program alone, VASP made r²SCAN+rVV10 single points on the same structures for 1099 steps of smaller fragments without spin. Its barriers differed from our DFT code's by a mean 0.004 eV (0.6% of their mean size), and by at most 0.03."], "outcome": "The top is a saddle that was converged on DFT's forces, with a negative curvature along its mode. DFT relaxations from its two sides gave the structures before and after it. Those could stop at 0.05 eV/Å, so either may be a shelf and no true minimum.", "top_above_the_reactants_eV": {"rev-vdW-DF2": 0.48, "r²SCAN+rVV10": 0.68, "optB88-vdW": 0.48, "RPBE": 0.66, "range": "0.20 eV, 35% of their mean size (0.20 eV without RPBE)"}, "top_above_the_free_molecule_eV": {"rev-vdW-DF2": -1.48, "r²SCAN+rVV10": -1.49, "optB88-vdW": -1.71, "RPBE": 0.43, "range": "2.14 eV, 168% of their mean size (0.23 eV without RPBE)", "signs": "differ, but only by RPBE's"}, "reaction_energy_eV": {"rev-vdW-DF2": -1.12, "r²SCAN+rVV10": -1.24, "optB88-vdW": -1.1, "RPBE": -0.93, "range": "0.31 eV, 28% of their mean size (0.14 eV without RPBE)", "signs": "agree"}, "rates": {"about": "By transition-state theory, at kT/h over the highest in free energy of the top and the two sides, with no tunnelling, diffusion or count of equivalent paths. Where two fragments meet, a constant is per site, and is to be multiplied by both coverages. The adsorbate's atoms vibrate harmonically on a rigid slab, with imaginary modes and those under 50 cm⁻¹ raised to that, which understates the entropy of what is loosely bound.", "°C": [200, 300, 400], "forward": {"rev-vdW-DF2_zero_point_change_to_the_top_eV": -0.04, "rev-vdW-DF2_prefactor_over_the_top_at_300_°C_per_s": "1.2e+13", "log10_rate_constant_per_s": {"rev-vdW-DF2": [8.3, 9.2, 9.8], "r²SCAN+rVV10": [6.2, 7.4, 8.3], "optB88-vdW": [8.3, 9.2, 9.8], "RPBE": [6.4, 7.6, 8.4], "range": [2.1, 1.8, 1.5], "range_without_RPBE": [2.1, 1.8, 1.5]}}, "backward": {"rev-vdW-DF2_zero_point_change_to_the_top_eV": -0.03, "rev-vdW-DF2_prefactor_over_the_top_at_300_°C_per_s": "7.8e+12", "log10_rate_constant_per_s": {"rev-vdW-DF2": [-3.9, -1.0, 1.1], "r²SCAN+rVV10": [-7.4, -3.8, -1.3], "optB88-vdW": [-3.7, -0.8, 1.3], "RPBE": [-3.8, -0.9, 1.2], "range": [3.7, 3.0, 2.6], "range_without_RPBE": [3.7, 3.0, 2.6]}}, "from_the_gas": {"about": "Of an ideal gas that is trapped at every collision, and then either leaves or takes this step, on 15 sites a nm².", "collisions_per_site_and_s_at_10_Pa": [3600.0, 3300.0, 3000.0], "log10_chance_per_collision": {"rev-vdW-DF2": [0.0, 0.0, 0.0], "r²SCAN+rVV10": [0.0, 0.0, 0.0], "optB88-vdW": [0.0, 0.0, 0.0], "RPBE": [-11.7, -10.8, -10.2], "range": [11.7, 10.8, 10.2], "range_without_RPBE": [0.0, 0.0, 0.0]}}}, "in_rev-vdW-DF2": {"apart": {"SiI3OC(CH3)(CHC(CH3)(O))*": "O to 1 Si; C to 1 Si", "SiI2OC(CH3)(CHC(CH3)(O))*": "O to 1 Si; C to 1 Si; Si to 1 Si", "I*": "I to 1 Si"}, "along_the_path": {"before": {"eV_against_the_top_on_the_structures_mesh": -0.47, "parting_Si15–I18_Å": 2.45, "bonded": "O to 1 Si; C to 1 Si"}, "top": {"eV_against_the_top_on_the_structures_mesh": 0.0, "parting_Si15–I18_Å": 2.86, "bonded": "O to 1 Si; C to 1 Si; I to 1 Si (×2)"}, "after": {"eV_against_the_top_on_the_structures_mesh": -0.22, "parting_Si15–I18_Å": 3.51, "bonded": "O to 1 Si; C to 1 Si; I to 1 Si (×2)"}}, "at_the_top": {"bonds_to_the_slab_Å": {"O6–Si(s)": [1.7], "C9–Si(s)": [1.99], "I17–Si(s)": [2.9], "I18–Si(s)": [2.69]}, "own_bonds_Å": {"C1–C5": 1.49, "C5–O6": 1.38, "C5–C7": 1.35, "C7–C9": 1.5, "C9–C10": 1.53, "C9–O14": 1.45, "O14–Si15": 1.63, "Si15–I16": 2.55, "Si15–I17": 2.68, "Si15–I18": 2.86}, "bader_charge_e": -1.65, "bader_charges_e": {"C1": 0.03, "C5": 0.49, "O6": -1.35, "C7": -0.04, "C9": -0.06, "C10": 0.02, "O14": -1.37, "Si15": 1.46, "I16": -0.39, "I17": -0.31, "I18": -0.28}, "work_function_eV": {"clean": 4.74, "with_it": 4.71}, "largest_move_of_a_slab_atom_Å": 0.12, "wavenumbers_cm-1": "52i 17 19 23 35 39 43 54 79 80 108 125 143 162 195 223 236 248 251 272 312 334 369 399 489 515 555 618 691 765 862 918 967 1003 1014 1020 1058 1137 1154 1295 1343 1355 1408 1419 1422 1433 1594 2905 2930 2971 2997 3027 3035 3070", "structure_Å": "C1 0.00 0.00 3.12; H2 0.84 0.08 2.41; H3 0.25 -0.81 3.83; H4 -0.09 0.94 3.67; C5 -1.26 -0.35 2.41; O6 -1.18 -1.55 1.73; C7 -2.39 0.40 2.47; H8 -2.28 1.33 3.03; C9 -3.79 0.10 2.03; C10 -4.33 -1.19 2.65; H11 -5.35 -1.40 2.28; H12 -4.36 -1.08 3.74; H13 -3.67 -2.03 2.40; O14 -4.67 1.20 2.39; Si15 -5.13 2.19 3.61; I16 -4.19 1.41 5.84; I17 -3.92 4.46 2.87; I18 -7.84 2.26 2.69; Si(s) -0.87 -1.74 0.07; Si(s) -4.07 0.13 0.06; Si(s) -4.14 3.98 0.02; Si(s) -7.46 2.07 0.04"}}, "notes": ["SiI3OC(CH3)(CHC(CH3)(O))* is taken as it lands from the gas, with no full bond from its Si to the slab. A form with one may be much lower, and may be the one in which it lands on another face.", "Whatever has over nine atoms other than H is in a wider cell than the rest. Each energy is taken against its own cell's clean slab."], "run_times": ["a search for a fragment's poses with the learned potential PET-MAD (162 atoms): 1,941 s on 16 vCPUs (AMD EPYC).", "a search for a step's saddles with the learned potential PET-MAD (162 atoms): 3,019 s on 16 vCPUs (AMD EPYC).", "rev-vdW-DF2 search for a saddle and its ends in our DFT code, with the learned potential PET-MAD choosing the steps (162 atoms): 4,072 s on 16 vCPUs (Intel Xeon).", "rev-vdW-DF2 relaxation of a slab in our DFT code (144 atoms): 56 s on 16 vCPUs (AMD EPYC).", "rev-vdW-DF2 single point on a slab in our DFT code, with a search for lower electronic states, 3 runs (144 to 162 atoms): 43 to 6,515 s each on 16 vCPUs (AMD EPYC, Intel Xeon).", "r²SCAN+rVV10 single point on a slab in our DFT code, with a search for lower electronic states, 2 runs (144 to 162 atoms): 229 to 255 s each on 16 vCPUs (AMD EPYC).", "optB88-vdW single point on a slab in our DFT code, with a search for lower electronic states, 2 runs (144 to 162 atoms): 49 to 93 s each on 16 vCPUs (AMD EPYC, Intel Xeon).", "RPBE single point on a slab in our DFT code, with a search for lower electronic states, 2 runs (144 to 162 atoms): 35 to 46 s each on 16 vCPUs (AMD EPYC).", "searches for saddles and their ends with a learned potential, and not DFT (162 atoms): 35 s on one shared H100.", "rev-vdW-DF2 force constants of an adsorbate by finite differences in our DFT code, 3 runs (162 atoms): 1,180 to 2,036 s each on 16 vCPUs (AMD EPYC)."]}